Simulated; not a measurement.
{"formula": "Sr2AuZn3Ge4", "space_group": "P-4m2", "property": "plasma frequency and Fermi velocity", "method": {"name": "r²SCAN", "program": "The DFT code and BoltzTraP2 26.3.1", "known_error": "In our tests on 28 metals, its plasma frequencies missed the measured ones by 13% in the median and were mostly too high, most of all in the magnets Fe and FeSn, at 1.7 and 2.6 times the measured."}, "notes": ["BoltzTraP2 interpolated the bands from 4356 irreducible k-points. The sums over the Fermi surface are at 300 K, without spin–orbit coupling. The plasma frequency is Drude's, unscreened. All electrons are taken to have one mean free path λ, which isn't calculated. Correlations that make electrons heavier are left out."], "structure": {"cell": {"a": 4.389, "c": 10.64}, "sites": [["Sr", "2g", 0, 0.5, 0.2492], ["Au", "1a", 0, 0, 0], ["Zn", "1b", 0.5, 0.5, 0], ["Zn", "2g", 0, 0.5, 0.6314], ["Ge", "1c", 0.5, 0.5, 0.5], ["Ge", "1d", 0, 0, 0.5], ["Ge", "2g", 0, 0.5, 0.8646]], "relaxed_in": "r²SCAN", "starting_structure": "a calculated one from the Alexandria database"}, "values": {"plasma_frequency_eV": 4.1, "rms_fermi_velocity_1e5_m_per_s": 6.8, "resistivity_times_mean_free_path_1e-16_ohm_m2": 22.1, "lowest_plasma_frequency_eV": 3.44, "highest_plasma_frequency_eV": 4.39, "resistivity_times_mean_free_path_along_best_axis_1e-16_ohm_m2": 20.0, "resistivity_times_mean_free_path_along_worst_axis_1e-16_ohm_m2": 28.0}, "ground_state": {"method": "r²SCAN", "program": "dft", "energy_above_hull_meV_per_atom": 33, "magnetic_order": "none"}, "notes_on_the_results": {"notes": ["The plasma frequency is 4.39 eV in the ab plane and 3.44 along c, with a root mean square of 4.10. On their own k-mesh, these sums have 0.29 states per eV and atom at the Fermi level.", "The resistivity times λ is 20.0 × 10⁻¹⁶ Ω m² in the ab plane and 28.0 along c, with a harmonic mean of 22.1."]}, "run_times": {"this_property": ["r²SCAN single point with band energies (10 atoms, 256 k-points, bands at 50 k-points): 28 s on 4 vCPUs (AMD EPYC).", "r²SCAN single point with band energies, 12 runs (10 atoms, 256 k-points): from 15 s (bands at 105 k-points) to 70 s (bands at 1,650 k-points) on 16 vCPUs (AMD EPYC), summing to 7.8 min.", "BoltzTraP2, band interpolation and Boltzmann transport, 5 runs (10 atoms, 6 bands): from 5 s (50 irreducible k-points) to 22 s (1,650 irreducible k-points) on 4 vCPUs (Intel Xeon), summing to 53 s.", "BoltzTraP2, band interpolation and Boltzmann transport (10 atoms, 6 bands, 4,356 irreducible k-points): 2.1 min on 32 vCPUs (AMD EPYC).", "Together these used 3.3 vCPU-hours."]}}